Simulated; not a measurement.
{"film": "amorphous In–Ga–Zn oxide (In:Ga:Zn = 2:3:1)", "defect": "an oxygen vacancy", "method": "Plane-wave PAW DFT in VASP 6.6.1, with the potentials In_d, Ga_d_GW, Zn, O and H, at 450 eV, in a periodic amorphous cell of about 72 metal atoms, made self-consistent at the one k-point (¼, ¼, ¼). Each run begins with a rough one in PBEsol, which in a charged cell gives a BRMIX warning, as it starts from neutral atoms. Every run is a single point at a structure that r²SCAN relaxed in our DFT code, in a cell that a learned potential had quenched. A defect's structure is a minimum from a search about one site. It needn't be the lowest there, nor its charge the stable one. The cell has one defect for about 100 O, and a uniform background cancels any charge. Its O are matched to the perfect film's by the least movement, which also names any vacant site, and a distance from the defect is from the nearest of that site and its H. r²SCAN and LAK are meta-GGAs, and HSE06 is a screened hybrid. A hyperfine coupling, as ESR or ENDOR sees it, is between the cell's one unpaired electron and a nucleus, with the atoms at rest, scalar relativity and no spin–orbit coupling. It has an isotropic (Fermi contact) part and a dipolar one, and its principal values include both. The core's polarisation is included for O, and left out for the metals. The nuclear g-factors are 5.586 for ¹H, −0.758 for ¹⁷O, 1.231 for ¹¹⁵In, 1.344 for ⁶⁹Ga and 0.350 for ⁶⁷Zn, from PySCF's table. An atom's spin is that within its own sphere, so the atoms' spins add up to less than one, and H's small sphere holds only about 37% of a neutral H atom's. The spread is the share of the atoms over which the spin lies, by the participation ratio of their spins' sizes. The pattern's standard deviation is that in field of all the ESR lines together, resolved splittings included, from the couplings of all the cell's In, Ga and H, taken as those isotopes, over all directions, at a g of 2 and in a much greater field. It isn't one line's width, and where one nucleus gives most of it, ESR may see separate lines. In, Ga and Zn count as bonded to O within 2.65, 2.35 and 2.5 Å, and to H within 2.45, 2.2 and 2.25, and H to O within 1.3.", "film's_making": "The film is modelled by 8 cubic, periodic and stoichiometric cells of 174 atoms, with no surface and no hydrogen of their own. A learned potential cooled each from a melt, at 10 K/ps from 1,900 to 700 K, at no pressure. r²SCAN relaxed the cells to zero pressure, though a cube keeps a shear stress of about 1 GPa, and aged them: it put a vacancy (neutral, and +2) or a proton at each O, or a hydride beside each metal atom, relaxed, undid that and relaxed again, and kept any form that was over 0.04 eV lower with no O–O or metal–metal bond. A wider search can still find lower ones. A sputtered or ALD film isn't made so, and its structure may differ.", "known_errors": "Such a form is almost never the stable one, and many sites have none. Of about 2,100, 99% lay over the mean of the two neighbouring charges in HSE06, and a neutral H atom by 1.7 to 3.2 eV. In eight small radicals in r²SCAN, each element's largest principal values were on average within 3% of those of PySCF with all electrons. In another, whose spin lies in a p orbital of O, r²SCAN's isotropic part there was 50% too large, and HSE06's 4%. At a Zn with spin in its d shell, the core's term that is left out can exceed the isotropic coupling. In six defects' cells in r²SCAN, four k-points moved the largest isotropic coupling by at most 3%, though in three the gap closed, so a larger cell, which wasn't tried, might not hold the electron so. LAK's and HSE06's values are at r²SCAN's structure, and would differ at their own. No second code has repeated a film.", "lab_check": "Against the largest principal values at ten nuclei, of interstitial Zn in ZnSe, H in CaF₂, muonium in MgO and the radicals ZnH, GaO and InO, HSE06's median miss was 5%, with eight within 30%, which passes our bars of 15% and three quarters. r²SCAN's was 5%, and LAK's 6%. But the only Ga and In among them, in GaO and InO, were 46 and 68% too small in HSE06, 30 and 44% in r²SCAN, and 10 and 12% in LAK. We found no measured coupling of a vacancy, or in a film.", "series": "Hyperfine couplings: oxygen vacancies in amorphous In–Ga–Zn oxide (In:Ga:Zn = 2:3:1)", "cell": {"name": "cell 8, site 117", "atoms_with_no_defect": "In24 Ga36 Zn12 O102", "side_Å": 12.92, "film's_density_g/cm³": 5.81}, "charge": "+1", "metals_about_the_vacant_site_in_the_perfect_film": "In2Ga2", "atoms_within_4_Å_of_the_defect_or_described_below,_by_their_numbers_in_this_cell,_xyz_in_Å": "the vacant site: 0.00 0.00 0.00; Ga 36: -1.30 1.20 0.72; In 14: 1.62 0.55 1.05; O 116: 0.17 -1.48 -1.95; In 6: -0.51 -2.51 -0.25; O 161: -0.24 1.37 -2.23; O 141: 2.33 0.80 -1.14; Ga 57: 1.23 0.01 -2.43; O 171: 0.79 -0.76 2.61; O 80: -2.22 0.10 1.88; Zn 69: -1.58 -0.24 -2.48; O 138: -2.67 1.39 -0.44; O 72: -2.39 -1.60 -1.10; O 96: -0.55 2.47 1.77; Ga 29: -1.03 -0.89 2.90; O 159: -1.20 -2.48 1.73; O 155: 1.79 2.68 0.69; O 162: 1.49 -2.95 0.71; O 121: 3.33 -0.61 1.20; In 22: -4.07 3.27 -0.02; In 2: 1.52 0.11 4.57", "about_this_form": ["A wider search in r²SCAN has since found a lower form at this site and charge."], "electrons": "one more than O²⁻, OH⁻, H⁻ and H₂ need", "spin's_spread": {"r²SCAN": 0.05, "LAK": 0.05, "HSE06": 0.045}, "atom_with_the_most_spin_in_its_sphere": {"r²SCAN": "Ga 36", "LAK": "Ga 36", "HSE06": "Ga 36"}, "nuclei,_which_are_any_H_and_the_atoms_with_the_most_spin_or_contact_density": [{"nucleus": "⁶⁹Ga of atom 36", "neighbours": "O at 1.81, 1.81 and 1.84 Å; nearest metal In at 3.01 Å", "from_the_defect_Å": 1.91, "in_the_perfect_film": "O at 1.86, 1.91, 1.92, 1.95 and 1.95 Å; nearest metal In at 3.02 Å", "moved_from_there_Å": 0.3, "spin_in_s,_p_and_d": {"r²SCAN": "0.060 0.086 0.013", "LAK": "0.062 0.087 0.012", "HSE06": "0.060 0.088 0.014"}, "isotropic_coupling_MHz": {"r²SCAN": 1148, "LAK": 1175, "HSE06": 1122}, "principal_values_MHz": {"r²SCAN": [1088, 1092, 1264], "LAK": [1110, 1113, 1300], "HSE06": [1061, 1064, 1240]}}, {"nucleus": "¹¹⁵In of atom 14", "neighbours": "O at 2.08, 2.16, 2.20, 2.28 and 2.31 Å; nearest metal Ga at 3.01 Å", "from_the_defect_Å": 2.01, "in_the_perfect_film": "O at 2.12, 2.13, 2.19, 2.21, 2.22, 2.47 and 2.52 Å; nearest metal Ga at 3.02 Å", "moved_from_there_Å": 0.19, "spin_in_s,_p_and_d": {"r²SCAN": "0.045 0.042 0.010", "LAK": "0.046 0.047 0.009", "HSE06": "0.053 0.044 0.011"}, "isotropic_coupling_MHz": {"r²SCAN": 1334, "LAK": 1256, "HSE06": 1448}, "principal_values_MHz": {"r²SCAN": [1283, 1287, 1431], "LAK": [1203, 1205, 1361], "HSE06": [1393, 1396, 1553]}}, {"nucleus": "¹⁷O of atom 96", "neighbours_(and_how_many_O_each_metal_has)": "Ga at 1.81 Å (3 O), Ga at 1.86 Å (4 O), In at 2.23 Å (6 O)", "from_the_defect_Å": 3.09, "in_the_perfect_film": "Ga at 1.82 Å (4 O), Ga at 1.86 Å (5 O), In at 2.52 Å (7 O), In at 2.59 Å (6 O)", "moved_from_there_Å": 0.48, "spin_in_s,_p_and_d": {"r²SCAN": "0.006 0.084 0.000", "LAK": "0.006 0.085 0.000", "HSE06": "0.007 0.081 0.000"}, "isotropic_coupling_MHz": {"r²SCAN": -54.3, "LAK": -58.0, "HSE06": -54.0}, "principal_values_MHz": {"r²SCAN": [-37.1, -37.6, -88.2], "LAK": [-41.7, -42.1, -90.2], "HSE06": [-37.0, -37.7, -87.3]}}, {"nucleus": "¹⁷O of atom 171", "neighbours_(and_how_many_O_each_metal_has)": "Ga at 1.85 Å (5 O), Zn at 2.01 Å (5 O), In at 2.20 Å (5 O), In at 2.26 Å (6 O)", "from_the_defect_Å": 2.84, "in_the_perfect_film": "Ga at 1.83 Å (5 O), Zn at 1.96 Å (5 O), In at 2.18 Å (6 O), In at 2.22 Å (7 O)", "moved_from_there_Å": 0.19, "spin_in_s,_p_and_d": {"r²SCAN": "0.005 0.056 0.000", "LAK": "0.005 0.057 0.000", "HSE06": "0.006 0.055 0.000"}, "isotropic_coupling_MHz": {"r²SCAN": -43.0, "LAK": -45.5, "HSE06": -45.6}, "principal_values_MHz": {"r²SCAN": [-32.1, -32.2, -64.8], "LAK": [-34.8, -34.9, -66.6], "HSE06": [-34.5, -34.6, -67.7]}}, {"nucleus": "¹¹⁵In of atom 22", "neighbours": "O at 2.16, 2.17, 2.20, 2.24, 2.37 and 2.46 Å; nearest metal In at 3.08 Å", "from_the_defect_Å": 5.22, "in_the_perfect_film": "O at 2.08, 2.15, 2.16, 2.19, 2.39 and 2.47 Å; nearest metal Ga at 3.07 Å", "moved_from_there_Å": 0.32, "spin_in_s,_p_and_d": {"r²SCAN": "0.001 0.000 0.000", "LAK": "0.001 0.000 0.000", "HSE06": "0.001 0.000 0.000"}, "isotropic_coupling_MHz": {"r²SCAN": 36.0, "LAK": 26.7, "HSE06": 31.4}, "principal_values_MHz": {"r²SCAN": [35.3, 35.4, 37.5], "LAK": [25.8, 25.9, 28.2], "HSE06": [30.6, 30.7, 32.9]}}, {"nucleus": "¹¹⁵In of atom 2", "neighbours": "O at 2.11, 2.23, 2.23, 2.26, 2.29 and 2.33 Å; nearest metal Zn at 3.18 Å", "from_the_defect_Å": 4.82, "in_the_perfect_film": "O at 2.11, 2.18, 2.20, 2.28, 2.29 and 2.40 Å; nearest metal Zn at 3.11 Å", "moved_from_there_Å": 0.12, "spin_in_s,_p_and_d": {"r²SCAN": "0.001 0.000 0.000", "LAK": "0.001 0.000 0.000", "HSE06": "0.001 0.000 0.000"}, "isotropic_coupling_MHz": {"r²SCAN": 31.1, "LAK": 22.3, "HSE06": 27.9}, "principal_values_MHz": {"r²SCAN": [29.9, 30.3, 33.0], "LAK": [21.1, 21.4, 24.3], "HSE06": [26.7, 27.0, 29.8]}}], "ESR_pattern's_standard_deviation_mT": {"whole": {"r²SCAN": 144.7, "LAK": 137.5, "HSE06": 155.5}, "without_the_nucleus_that_adds_most": {"r²SCAN": 46.4, "LAK": 47.3, "HSE06": 45.3}}, "run_times": ["r²SCAN single point with spin, and hyperfine couplings, in VASP (173 atoms): 1,745 s on 16 vCPUs (AMD EPYC).", "LAK single point with spin, and hyperfine couplings, in VASP (173 atoms): 3,086 s on 16 vCPUs (AMD EPYC).", "HSE06 single point with spin, and hyperfine couplings, in VASP (173 atoms): 3,573 s on 32 vCPUs (Intel Xeon)."]}